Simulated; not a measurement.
{"formula": "Ba2RhCuGa6", "space_group": "R-3m", "property": "orbital make-up of the electronic states", "method": {"name": "r²SCAN, with Löwdin's projections of the states", "program": "our DFT code", "known_error": "In our tests on 61 crystals, our DFT code and VASP agreed within 0.05 eV on a centre and 1 point on a share nine times in ten, but another choice of orbitals often changes a share by 10 to 60% of itself, and typically moves a centre by 0.1 eV, or by 0.3 for an early metal's d and 0.7 for a metal's p."}, "notes": ["Our DFT code projects the states on free atoms' orbitals, made orthogonal by Löwdin's method, and our own script averages over energy, so counts and shares are approximate.", "A shell's centre is the mean energy of the middle 80% of its filled states, over all its element's atoms, and its marks are the means around their 10% and 90% points. Its count includes its share of the bonds, so a formally empty shell has one too.", "Energies are from the Fermi level, and states are counted down to −12 eV, or −17 for Ba 5p, Ga 4s and Ga 4p. A shell may have gaps between its marks, so its centre is a mean and needn't be a level. Weight in a distant band can pull a mark far out, and the centre too.", "Densities of states are of both spins, and are converged to about 5%, except beside narrow peaks and in dips. Those at the Fermi level are averaged over about 0.1 eV, so beside a steep edge they take in its tail.", "The rest of the states lies in shells that aren't named, such as most elements' outer s, or in no orbital, as between the atoms. Most metals' empty p shells aren't projected on, so their neighbours' counts and shares take in part of that weight.", "The empty d shell of Ba is projected on for the shares, and not for the counts.", "The d shell of Ba is wide enough to take in part of the neighbours' states, so its weight at the Fermi level can be too high.", "These states are calculated without spin–orbit coupling, which would split Ba 5p."], "structure": {"cell": {"a": 6.575, "c": 17.619}, "sites": [["Ba", "6c", 0, 0, 0.2051], ["Rh", "3a", 0, 0, 0], ["Cu", "3b", 0, 0, 0.5], ["Ga", "18h", 0.1331, 0.8669, 0.6152]], "relaxed_in": "r²SCAN", "starting_structure": "a calculated one from the Alexandria database"}, "values": {"filled_shells": {"Ba 5p": {"electrons_per_atom": 5.9, "centre_eV": -13.94, "lower_mark_eV": -14.2, "upper_mark_eV": -13.2}, "Rh 4d": {"electrons_per_atom": 8.4, "centre_eV": -2.86, "lower_mark_eV": -4.8, "upper_mark_eV": -1.1}, "Cu 3d": {"electrons_per_atom": 9.7, "centre_eV": -3.47, "lower_mark_eV": -4.2, "upper_mark_eV": -2.7}, "Ga 4s": {"electrons_per_atom": 1.2, "centre_eV": -6.37, "lower_mark_eV": -9.3, "upper_mark_eV": -2.3}, "Ga 4p": {"electrons_per_atom": 2.3, "centre_eV": -3.07, "lower_mark_eV": -8.3, "upper_mark_eV": -0.5}}, "states_at_the_fermi_level_per_eV_per_atom": 0.41, "mean_states_per_eV_per_atom_in_ranges_from_the_fermi_level": {"−1.5 to 0 eV": 0.46, "−0.3 to 0 eV": 0.4, "0 to 0.3 eV": 0.34, "0 to 1.5 eV": 0.34}, "shares_at_the_fermi_level_percent": {"Ga 4p": 51, "Ba 5d": 18, "Rh 4d": 14, "Ga 4s": 9, "Cu 3d": 3, "the rest": 5}, "states_at_the_fermi_level_per_eV_per_atom_of_its_element": {"Ba 5d": 0.36, "Rh 4d": 0.59, "Cu 3d": 0.13, "Ga 4s": 0.063, "Ga 4p": 0.35}}, "ground_state": {"method": "r²SCAN", "program": "our DFT code", "energy_above_hull_meV_per_atom": 66, "magnetic_order": "none"}, "notes_on_the_results": {"notes": ["Within 1.5 eV of the Fermi level the density of states, per eV and atom and averaged over about 0.1 eV, is highest (0.67) at −0.80 eV. It stays above half of that from −1.08 to +0.18 eV. Within 1.5 eV of the Fermi level it is lowest (0.24) at +1.25 eV.", "The remaining notes are on the crystal's structure and ground state.", "The crystal's relaxation began in space group C2/m with 10 atoms in the primitive cell, and ended within 0.03 Å of the higher symmetry of space group R-3m."]}, "run_times": {"this_property": ["Our DFT code, r²SCAN single point with density of states, 2 runs (10 atoms, 7×7×7 k-mesh, 12×12×12 k-mesh for the density of states): 43 to 44 s each on 16 vCPUs (AMD EPYC).", "Of these, the runs added for the analysis of the shells (methods run: r²SCAN) used 12 vCPU-minutes.", "Of these, the runs added for the analysis of the Fermi level (methods run: r²SCAN) used 11 vCPU-minutes.", "A calculation may also rest on runs that weren't added for it."]}}